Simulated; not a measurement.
{"formula": "Ba2YbReO6", "space_group": "Fm-3m", "property": "a calculation that gave no result", "of": {"calculation": "the spins' linear response", "settings": {"transition": "Néel", "functional": "r2SCAN"}}, "method": {"name": "the spins' linear response, for the crystal as relaxed in r²SCAN", "program": "dft"}, "notes": ["The remaining notes are on the crystal's structure and ground state.", "r²SCAN binds trivalent Yb too weakly, by about 0.6 eV for each Yb atom beyond its usual error, and divalent YbCl₂ by 0.4, in our tests against measurement. It also puts Yb's filled 4f levels too high, which narrows the gap of a compound of divalent Yb or closes it.", "r²SCAN can give a metal moments that are too large, or that the real one lacks, and can choose the wrong order."], "caution": "The crystal's structure or ground state is in some doubt; see the notes after the results.", "structure": {"cell": {"a": 8.34}, "sites": [["Ba", "8c", 0.25, 0.25, 0.25], ["Yb", "4a", 0, 0, 0], ["Re", "4b", 0.5, 0.5, 0.5], ["O", "24e", 0.2663, 0, 0]], "relaxed_in": "r²SCAN", "starting_structure": "a calculated one from the Materials Project"}, "ground_state": {"method": "r²SCAN", "program": "dft", "energy_above_hull_meV_per_atom": 0, "magnetic_order": "antiferromagnetic", "kind_of_order_is_decided_in_this_method": false}, "notes_on_the_results": {"notes": ["The calculation in r²SCAN gave no ordering temperature. The order doesn't hold on the finer mesh, since some of its spins turn over, so there are no values.", "The remaining notes are on the crystal's structure and ground state.", "The magnetic order is undecided, since the lowest states are too close to rank with confidence.", "In its magnetic order, a distortion strains the crystal by up to 0.5% and shifts atoms by up to 0.02 Å, which is averaged out in the structure that is given.", "With an open 4f shell on Yb, the crystal may really have a gap: in our tests r²SCAN left none in NaYbS₂, to which HSE06 gave 2.2 eV.", "The ground state leaves out spin–orbit coupling, which is strong on Re, and can change or remove the moments, and with them the order and any gap.", "A further run with spin–orbit coupling ended with markedly other moments than the ground state's, which may or may not be the coupling's doing."]}, "run_times": {"this_calculation": ["r²SCAN single point with exchange couplings (20 atoms, 432 k-points, spin-polarised): 30 min on 32 vCPUs (AMD EPYC)."]}}